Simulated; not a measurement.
{"formula": "NaHgPS4", "space_group": "I-4", "property": "band gap", "method": {"name": "HSE06, without phonons or spin–orbit coupling, but for the values that name the coupling", "program": "dft", "known_error": "In our tests on 150 semiconductors to which it gave 1 to 4 eV, HSE06 missed the measured gap by 0.3 eV on average, and was up to about 1 eV too narrow in ionic ones."}, "notes": ["The change that spin–orbit coupling makes to the gap is from HSE06 made self-consistent with it.", "Coordinates of k are in the reciprocal axes of the conventional cell."], "values": {"band_gap_eV": 3.32, "gap_type": "indirect", "valence_top_at": "zone-boundary point k = (0.5, 0.5, 0)", "conduction_bottom_at": "Γ", "least_direct_gap_eV": 3.72, "least_direct_gap_at": "zone-boundary point k = (0.5, 0.5, 0)", "band_gap_with_spin_orbit_eV": 3.32, "least_direct_gap_with_spin_orbit_eV": 3.72}, "structure": {"cell": {"a": 6.374, "c": 9.01}, "sites": [["Na", "2a", 0, 0, 0], ["Hg", "2b", 0, 0, 0.5], ["P", "2c", 0, 0.5, 0.25], ["S", "8g", 0.1897, 0.2911, 0.3593]], "relaxed_in": "r²SCAN+rVV10", "starting_structure": "a calculated one from the Alexandria database"}, "ground_state": {"method": "r²SCAN+rVV10", "program": "dft", "energy_above_hull_meV_per_atom": 44, "band_gap_eV": 2.62, "band_gap_with_spin_orbit_eV": 2.61, "magnetic_order": "none"}, "run_times": {"this_property": ["HSE06 single point with band energies, 2 runs (7 atoms, bands at 1 k-point): 6 s (3×3×3 k-mesh) and 10 s (4×4×4 k-mesh) on 16 vCPUs (Intel Xeon).", "HSE06+SOC single point with band energies (7 atoms, 3×3×3 k-mesh, bands at 1 k-point): 32 s on 16 vCPUs (Intel Xeon).", "Together these used 13 vCPU-minutes."]}}